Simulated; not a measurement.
{"formula": "Zr2TiNi2Pd2As4", "space_group": "Pm", "property": "orbital make-up of the electronic states", "method": {"name": "r²SCAN, with Löwdin's projections of the states", "program": "our DFT code", "known_error": "In our tests on 61 crystals, our DFT code and VASP agreed within 0.05 eV on a centre and 1 point on a share nine times in ten, but another choice of orbitals often changes a share by 10 to 60% of itself, and typically moves a centre by 0.1 eV, or by 0.3 for an early metal's d and 0.7 for a metal's p."}, "notes": ["Our DFT code projects the states on free atoms' orbitals, made orthogonal by Löwdin's method, and our own script averages over energy, so counts and shares are approximate.", "A shell's centre is the mean energy of the middle 80% of its filled states, over all its element's atoms, and its marks are the means around their 10% and 90% points. Its count includes its share of the bonds, so a formally empty shell has one too.", "Energies are from the Fermi level, and states are counted down to −12 eV, or −17 for Zr 4d, Ti 3d, As 4s and As 4p. A shell may have gaps between its marks, so its centre is a mean and needn't be a level. Weight in a distant band can pull a mark far out, and the centre too.", "Densities of states are of both spins, and are converged to about 5%, except beside narrow peaks and in dips. Those at the Fermi level are averaged over about 0.1 eV, so beside a steep edge they take in its tail.", "The rest of the states lies in shells that aren't named, such as most elements' outer s, or in no orbital, as between the atoms. Most metals' empty p shells aren't projected on, so their neighbours' counts and shares take in part of that weight."], "values": {"filled_shells": {"Zr 4d": {"electrons_per_atom": 3.1, "centre_eV": -2.95, "lower_mark_eV": -7.6, "upper_mark_eV": -0.7}, "Ti 3d": {"electrons_per_atom": 2.9, "centre_eV": -2.24, "lower_mark_eV": -6.2, "upper_mark_eV": -0.6}, "Ni 3d": {"electrons_per_atom": 8.9, "centre_eV": -1.99, "lower_mark_eV": -3.7, "upper_mark_eV": -0.9}, "Pd 4d": {"electrons_per_atom": 9.2, "centre_eV": -4.05, "lower_mark_eV": -5.8, "upper_mark_eV": -1.8}, "As 4s": {"electrons_per_atom": 1.6, "centre_eV": -12.1, "lower_mark_eV": -12.9, "upper_mark_eV": -7.8}, "As 4p": {"electrons_per_atom": 3.8, "centre_eV": -4.2, "lower_mark_eV": -6.4, "upper_mark_eV": -1.3}}, "states_at_the_fermi_level_per_eV_per_atom": 0.12, "mean_states_per_eV_per_atom_in_ranges_from_the_fermi_level": {"−1.5 to 0 eV": 0.66, "−0.3 to 0 eV": 0.16, "0 to 0.3 eV": 0.4, "0 to 1.5 eV": 0.6}, "shares_at_the_fermi_level_percent": {"Zr 4d": 26, "Ni 3d": 21, "Ti 3d": 20, "As 4p": 18, "Pd 4d": 9, "As 4s": 1, "the rest": 4}, "states_at_the_fermi_level_per_eV_per_atom_of_its_element": {"Zr 4d": 0.17, "Ti 3d": 0.27, "Ni 3d": 0.14, "Pd 4d": 0.06, "As 4s": 0.003, "As 4p": 0.061}}, "structure": {"cell": {"a": 6.446, "b": 3.815, "c": 7.446, "beta": 90.7}, "sites": [["Zr", "1a", 0, 0, 0], ["Zr", "1b", 0.0748, 0.5, 0.3774], ["Ti", "1a", 0.5127, 0, 0.8708], ["Ni", "1a", 0.9057, 0, 0.6278], ["Ni", "1b", 0.697, 0.5, 0.1229], ["Pd", "1a", 0.4059, 0, 0.2551], ["Pd", "1b", 0.1669, 0.5, 0.7463], ["As", "1a", 0.3189, 0, 0.5749], ["As", "1a", 0.7849, 0, 0.3178], ["As", "1b", 0.3116, 0.5, 0.0574], ["As", "1b", 0.7684, 0.5, 0.7935]], "relaxed_in": "r²SCAN", "starting_structure": "a calculated one from the Open Quantum Materials Database"}, "ground_state": {"method": "r²SCAN", "program": "our DFT code", "energy_above_hull_meV_per_atom": 50, "magnetic_order": "none"}, "notes_on_the_results": {"notes": ["Within 1.5 eV of the Fermi level the density of states, per eV and atom and averaged over about 0.1 eV, is highest (1.09) at the lower end of that range. Within 1.5 eV of the Fermi level it is lowest (0.12) at −0.05 eV."]}, "run_times": {"this_property": ["Our DFT code, r²SCAN single point with density of states (11 atoms, 270 k-points, 1,530-point k-mesh for the density of states): 2.0 min on 16 vCPUs (Intel Xeon)."]}}